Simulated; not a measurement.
{"formula": "NaBaFeAmO6", "space_group": "F-43m", "property": "electric field gradients and quadrupole couplings", "method": {"name": "r²SCAN+U (U = 2.5 eV on Fe)", "program": "dft", "known_error": "In our tests on 74 crystals, none a known magnet or with a U, 83 quadrupole couplings lay typically 10% from the measured ones, but small ones can be far off, and in four salts with nearly degenerate d orbitals Fe's Mössbauer splittings were mostly 1.6 to 3 times too large."}, "notes": ["The gradients are for atoms at rest. Vzz is the tensor's principal value of largest size. A coupling is the size of eQVzz/h, for the isotope's tabulated quadrupole moment Q (Stone, IAEA, INDC(NDS)-0833, 2021).", "Spin–orbit coupling is left out, which can move the gradients at and beside Am. In our tests it moved some heavy elements' by next to nothing, and Bi's in Bi₂Se₃ by over half.", "The gradients are those of the magnetic state, whose order, uneven filling of the orbitals or slight distortion can give a site a gradient or an asymmetry that the structure's symmetry forbids. Where it makes a site's atoms differ, the largest is given. An NQR line leaves out the hyperfine field of that order, which would split it.", "The remaining notes are on the crystal's structure and ground state.", "Nearly all the compounds of Am from which the hull is built are copies of like elements' compounds, so a missing competing phase is likelier than usual.", "A partly filled 5f shell has several states in r²SCAN, and a calculation can end in one that is up to 0.1 eV per atom above the lowest, with another gap and another ranking of the magnetic orders. In our tests against measurement, r²SCAN bound trivalent americium too weakly, by about 0.8 eV for each Am atom, and tetravalent by 0.4. So it can make americium divalent where it really isn't.", "The ground state's moments on americium are the spins alone, without the orbital moments that spin–orbit coupling brings. In trivalent americium, the usual kind, the orbital moment cancels the spin, so americium may really have no moment.", "r²SCAN puts the filled 5f levels of americium too high and the empty ones too low, so the real gap may be much wider than r²SCAN's, as it was by 1.5 to 2 eV in our tests of three dioxides.", "r²SCAN+U can choose the wrong magnetic order, or give one to a crystal that really has none."], "caution": "The crystal's structure or ground state is in some doubt; see the notes after the results.", "values": {"sites": {"Na": {"Vzz_1e21_V_per_m2": 0.099, "asymmetry": 0.0, "isotope": "23Na", "quadrupole_coupling_size_MHz": 0.25, "highest_NQR_line_MHz": 0.125}, "Ba": {"Vzz_1e21_V_per_m2": 0.84, "asymmetry": 0.0, "isotope": "137Ba", "quadrupole_coupling_size_MHz": 4.81, "highest_NQR_line_MHz": 2.4}, "Fe": {"Vzz_1e21_V_per_m2": -5.66, "asymmetry": 0.0}, "Am": {"Vzz_1e21_V_per_m2": null}, "O": {"Vzz_1e21_V_per_m2": 7.59, "asymmetry": 0.55, "Vzz_axis": "along ⟨100⟩ (along its bonds to Am and Fe)", "isotope": "17O", "quadrupole_coupling_size_MHz": 4.7, "highest_NQR_line_MHz": 1.34}}}, "structure": {"cell": {"a": 8.146}, "sites": [["Na", "4a", 0, 0, 0], ["Ba", "4b", 0.5, 0.5, 0.5], ["Fe", "4c", 0.25, 0.25, 0.25], ["Am", "4d", 0.75, 0.75, 0.75], ["O", "24g", 0.0049, 0.25, 0.25]], "relaxed_in": "r²SCAN+U (U = 2.5 eV on Fe)", "starting_structure": "a guess, made by putting other elements into another crystal's structure, with its cell estimated from like compounds, by learned potentials and a fit to DFT's volumes"}, "ground_state": {"method": "r²SCAN+U", "program": "dft", "energy_above_hull_meV_per_atom": 64, "magnetic_order": "ferromagnetic"}, "notes_on_the_results": {"notes": ["In 10²¹ V/m², Vzz comes out as −10.0 (asymmetry 0.00) at Am. That isn't given as a value, since the f shell may be partly filled, and this calculation can't be relied on for which of its orbitals are filled.", "By Löwdin's projections, O's p orbital along the axis of Vzz holds 1.49 electrons, and the two across it 1.68 each on average. These counts move charge from anions to cations, so they compare only between sites with like neighbours, and to about 0.03 electron. In our tests an imbalance of under 0.2 electron followed the gradient poorly.", "The remaining notes are on the crystal's structure and ground state.", "A distortion to a lower symmetry strains the crystal by up to 0.4% and shifts atoms by up to 0.07 Å, which is averaged out in the structure that is given.", "The electrons with a U may settle in several states, and this is the lowest that a search found in this cell."]}, "run_times": {"this_property": ["r²SCAN+U single point with electric field gradients (10 atoms, 7×7×7 k-mesh, spin-polarised): 76 s on 4 vCPUs (Intel Xeon).", "r²SCAN+U single point (10 atoms, 7×7×7 k-mesh, spin-polarised): 80 s on 4 vCPUs (Intel Xeon).", "Together these used 10 vCPU-minutes."]}}